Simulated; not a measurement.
{"material": "amorphous Sn₀.₉Zr₀.₁O₂ on AlGaAs₂", "family": "amorphous insulators on silicon, germanium and other cubic channels", "design": {"channel": "AlGaAs2", "host": "Sn", "guest": "Zr", "share": 0.1, "nitrogen": 0}, "what": "one periodic stack of amorphous Sn₀.₉Zr₀.₁O₂ and AlGaAs₂(001), with two interfaces", "formula": "Al24Ga24Sn41Zr5As40O104", "method": "A stack is periodic, with two abrupt interfaces on AlGaAs₂(001), and has no native oxide, interlayer, hydrogen or fixed charge. Both of the channel's faces end in Al and Ga. The insulator has just enough extra anions to take the electrons of the faces' cut bonds. The channel is an unstrained, ordered cell of eight atoms, and not a random alloy. The insulator was melted and quenched between the faces by the learned potential PET-MAD, with every mass set to 25 u, under restraints that keep the channel whole, its back bonds free of anions, the anions apart and the film unpolarised. Then r²SCAN relaxed it for up to about eight steps at one k-point, with the channel's inner planes held, and lined up the two sides by the potentials at their atoms. The insulator's edges are medians over 6 cells of the glass alone, which PET-MAD quenched and r²SCAN relaxed. They are from PBE0 with 1/ε∞ of exact exchange, in one snapshot of PET-MAD's zero-point and 300 K vibrations. The channel's edges are HSE06's at r²SCAN's lattice, with the valence edge raised as spin–orbit coupling raises r²SCAN's. The code is our DFT code, but for the channel's lattice and spin–orbit shift and the glass's ε∞, which are VASP's.", "check_against_measurements": {"summary": "This method failed its check, against internal photoemission from one group on 12 channels and photoemission from seven groups on silicon. Between channels, a change in the insulator's conduction edge over the channel's valence edge was 0.68 eV off (root mean square), where 0.5 was allowed and predicting no change gives 0.70. A change of insulator was 0.69 eV off for electrons, against 0.64, and 0.87 for holes, against 0.92. Without silica, both were about twice as far off as predicting no change. Against internal photoemission, the conduction edges of insulators other than silica lay 0.5 eV too low on silicon, on average, and 0.5 eV too high on germanium. Barriers for holes were 0.7 eV too high on average, and Al₂O₃'s and HfO₂'s on silicon 0.9 to 2.3 eV too high. Nine of the alloy channels weren't compared, SiGe among them. The channel's gap, which the barrier for electrons subtracts, is unchecked, as are the density, the permittivity and the bonds.", "properties": {}}, "caveats": ["The potential feels no long-range field, and it sets where the ions near the interface end up, and so the interface's dipole. Melting eight pairs again in r²SCAN moved their mean barriers by up to 0.7 eV, and the standard errors leave that out.", "A stack has a gap if r²SCAN gives it over 0.3 eV at its one k-point. The others are averaged in, and the mean is unsound if they are the majority.", "By our own rule, a cell is partly crystallised if its cations' strongest Bragg peak is over half a perfect crystal's. Glassy ones have 0.15 to 0.4 of it, and some lie between.", "The hybrid's gaps of these glasses can miss those of real films by about 2 eV either way. Silica's is 9.9 eV against a measured 8.9 (Afanas'ev and Stesmans, 2000)."], "this_stack": {"electron_barrier_ev": null, "hole_barrier_ev": null, "r2scan_gap_at_one_k_point_ev": 0.044}, "mean_of_all_stacks": {"electron_barrier_ev": null, "hole_barrier_ev": null, "percent_with_a_gap": 0.0}, "partly_crystallised": false, "strongest_bragg_peak_of_the_cations": 0.198, "mean_atom_of_the_channel_faces": {"bonds_to_insulator_anions": 2.375, "bonds_to_insulator_cations": 0.125, "bonds_along_the_face": 0.0, "share_with_under_four_bonds": 0.0}, "largest_force_left_ev_angstrom": 0.571, "quench_ps": 14.1, "structure_from_learned_potential": {"lattice_angstrom": [[11.347, 0.0, 0.0], [0.0, 11.347, 0.0], [0.0, 0.0, 32.038]], "sites_fractional": [["Al", 0.0243, 0.001, 0.4433], ["Ga", 0.2106, 0.2454, 0.4421], ["Al", 0.9892, 0.5501, 0.4612], ["Ga", 0.2312, 0.7244, 0.4464], ["Al", 0.5187, 0.0086, 0.4486], ["Ga", 0.7615, 0.1988, 0.4408], ["Al", 0.5469, 0.5129, 0.4499], ["Ga", 0.7115, 0.7504, 0.4402], ["As", 0.1078, 0.3895, 0.3997], ["As", 0.3732, 0.1292, 0.4068], ["As", 0.1333, 0.8675, 0.3979], ["As", 0.3809, 0.609, 0.4042], ["As", 0.6429, 0.3645, 0.4024], ["As", 0.8865, 0.0998, 0.3922], ["As", 0.6032, 0.879, 0.3947], ["As", 0.8714, 0.6362, 0.4018], ["Al", 0.0022, 0.2511, 0.355], ["Ga", 0.2533, 0.0009, 0.3568], ["Al", 0.9993, 0.75, 0.3556], ["Ga", 0.2497, 0.4957, 0.3575], ["Al", 0.5018, 0.2525, 0.3583], ["Ga", 0.7435, 0.9934, 0.3527], ["Al", 0.4876, 0.7382, 0.3552], ["Ga", 0.7553, 0.5001, 0.3573], ["As", 0.1246, 0.125, 0.3099], ["As", 0.3754, 0.375, 0.3099], ["As", 0.1246, 0.625, 0.3099], ["As", 0.3754, 0.875, 0.3099], ["As", 0.6246, 0.125, 0.3099], ["As", 0.8754, 0.375, 0.3099], ["As", 0.6246, 0.625, 0.3099], ["As", 0.8754, 0.875, 0.3099], ["Al", 0.0, 0.0, 0.2656], ["Ga", 0.25, 0.25, 0.2656], ["Al", 0.0, 0.5, 0.2656], ["Ga", 0.25, 0.75, 0.2656], ["Al", 0.5, 0.0, 0.2656], ["Ga", 0.75, 0.25, 0.2656], ["Al", 0.5, 0.5, 0.2656], ["Ga", 0.75, 0.75, 0.2656], ["As", 0.1246, 0.375, 0.2214], ["As", 0.3754, 0.125, 0.2214], ["As", 0.1246, 0.875, 0.2214], ["As", 0.3754, 0.625, 0.2214], ["As", 0.6246, 0.375, 0.2214], ["As", 0.8754, 0.125, 0.2214], ["As", 0.6246, 0.875, 0.2214], ["As", 0.8754, 0.625, 0.2214], ["Al", 0.0, 0.25, 0.1771], ["Ga", 0.25, 0.0, 0.1771], ["Al", 0.0, 0.75, 0.1771], ["Ga", 0.25, 0.5, 0.1771], ["Al", 0.5, 0.25, 0.1771], ["Ga", 0.75, 0.0, 0.1771], ["Al", 0.5, 0.75, 0.1771], ["Ga", 0.75, 0.5, 0.1771], ["As", 0.1246, 0.125, 0.1328], ["As", 0.3754, 0.375, 0.1328], ["As", 0.1246, 0.625, 0.1328], ["As", 0.3754, 0.875, 0.1328], ["As", 0.6246, 0.125, 0.1328], ["As", 0.8754, 0.375, 0.1328], ["As", 0.6246, 0.625, 0.1328], ["As", 0.8754, 0.875, 0.1328], ["Al", 0.0034, 0.9976, 0.0906], ["Ga", 0.2502, 0.2503, 0.0859], ["Al", 0.9974, 0.5052, 0.0876], ["Ga", 0.254, 0.7497, 0.0847], ["Al", 0.4968, 0.0033, 0.0855], ["Ga", 0.7506, 0.2482, 0.0866], ["Al", 0.5014, 0.4995, 0.087], ["Ga", 0.7531, 0.7457, 0.0862], ["As", 0.1277, 0.3868, 0.0458], ["As", 0.3681, 0.1223, 0.0389], ["As", 0.1206, 0.8792, 0.0441], ["As", 0.3958, 0.6377, 0.0414], ["As", 0.6102, 0.3582, 0.0437], ["As", 0.8939, 0.1295, 0.0481], ["As", 0.6259, 0.8752, 0.0428], ["As", 0.8815, 0.6288, 0.0403], ["Al", 0.0173, 0.2616, 0.9948], ["Ga", 0.2098, 0.015, 0.9865], ["Al", 0.9949, 0.7713, 0.9795], ["Ga", 0.2723, 0.506, 0.0009], ["Al", 0.4361, 0.2543, 0.979], ["Ga", 0.7775, 0.9905, 0.0077], ["Al", 0.5549, 0.7433, 0.9851], ["Ga", 0.7331, 0.4882, 0.004], ["O", 0.3309, 0.3722, 0.9743], ["Sn", 0.4204, 0.3375, 0.7387], ["O", 0.9553, 0.7749, 0.5541], ["Sn", 0.5433, 0.7863, 0.7735], ["O", 0.3702, 0.7806, 0.8726], ["Zr", 0.5692, 0.3316, 0.5389], ["O", 0.784, 0.1855, 0.6226], ["O", 0.203, 0.4211, 0.8912], ["O", 0.6421, 0.6756, 0.5637], ["O", 0.6166, 0.9582, 0.5827], ["O", 0.5184, 0.4121, 0.4888], ["O", 0.3707, 0.7704, 0.7763], ["O", 0.7332, 0.4261, 0.5512], ["Sn", 0.232, 0.8071, 0.6201], ["O", 0.714, 0.7919, 0.7453], ["Sn", 0.1468, 0.4933, 0.6094], ["O", 0.1632, 0.8851, 0.6756], ["Sn", 0.6855, 0.6772, 0.6965], ["O", 0.1568, 0.7329, 0.7749], ["Sn", 0.7709, 0.0124, 0.8178], ["O", 0.7441, 0.5212, 0.7265], ["Sn", 0.8929, 0.4689, 0.6937], ["Sn", 0.9388, 0.1813, 0.7569], ["Sn", 0.6998, 0.9593, 0.7151], ["Sn", 0.7618, 0.0015, 0.6181], ["O", 0.2056, 0.1552, 0.8791], ["O", 0.9452, 0.4518, 0.8814], ["Sn", 0.6595, 0.2498, 0.6656], ["Sn", 0.2246, 0.1321, 0.7489], ["Sn", 0.082, 0.5245, 0.9191], ["Sn", 0.9417, 0.2653, 0.6284], ["O", 0.1302, 0.8216, 0.9626], ["O", 0.8483, 0.8571, 0.814], ["O", 0.5753, 0.6314, 0.6424], ["O", 0.8717, 0.273, 0.9776], ["O", 0.1916, 0.8752, 0.5645], ["O", 0.0068, 0.5118, 0.738], ["Sn", 0.6972, 0.3993, 0.7712], ["O", 0.9926, 0.9359, 0.4897], ["O", 0.6442, 0.653, 0.8832], ["O", 0.6163, 0.294, 0.7252], ["Sn", 0.2533, 0.806, 0.7247], ["Sn", 0.2475, 0.2073, 0.5544], ["O", 0.0626, 0.3725, 0.9539], ["O", 0.7661, 0.506, 0.8168], ["O", 0.5165, 0.985, 0.9108], ["O", 0.0063, 0.43, 0.6439], ["O", 0.7545, 0.4082, 0.6494], ["O", 0.9324, 0.6557, 0.8184], ["O", 0.2179, 0.3204, 0.6074], ["Sn", 0.3601, 0.0619, 0.8936], ["O", 0.8111, 0.0483, 0.7521], ["O", 0.552, 0.9614, 0.7569], ["O", 0.5199, 0.6676, 0.7213], ["O", 0.1118, 0.9365, 0.8228], ["O", 0.3987, 0.2993, 0.5613], ["O", 0.2443, 0.6269, 0.7085], ["O", 0.7445, 0.0168, 0.88], ["Sn", 0.6256, 0.1416, 0.9093], ["O", 0.9656, 0.6463, 0.945], ["Zr", 0.688, 0.5218, 0.6029], ["Sn", 0.9908, 0.8035, 0.8502], ["O", 0.6342, 0.8382, 0.6697], ["O", 0.6558, 0.1372, 0.8064], ["O", 0.854, 0.9592, 0.673], ["O", 0.5706, 0.2364, 0.9567], ["O", 0.0819, 0.5167, 0.5549], ["O", 0.9683, 0.4036, 0.486], ["O", 0.8753, 0.5995, 0.5008], ["O", 0.9603, 0.172, 0.9019], ["O", 0.1166, 0.6285, 0.464], ["Sn", 0.8574, 0.329, 0.9199], ["Sn", 0.5803, 0.7963, 0.6076], ["Sn", 0.9141, 0.467, 0.5427], ["O", 0.8398, 0.0116, 0.5596], ["Sn", 0.9436, 0.4771, 0.8168], ["O", 0.0147, 0.8977, 0.6162], ["O", 0.6282, 0.6336, 0.4638], ["O", 0.6121, 0.8493, 0.8325], ["O", 0.6567, 0.8036, 0.9442], ["Sn", 0.0262, 0.9992, 0.6689], ["O", 0.4968, 0.2319, 0.6453], ["O", 0.1088, 0.6715, 0.6266], ["O", 0.2741, 0.2636, 0.7117], ["O", 0.6523, 0.0834, 0.4596], ["O", 0.8578, 0.5889, 0.5869], ["O", 0.1056, 0.189, 0.7912], ["O", 0.7418, 0.0682, 0.9576], ["Sn", 0.4425, 0.519, 0.8245], ["Zr", 0.2584, 0.8342, 0.8229], ["O", 0.6463, 0.6186, 0.984], ["O", 0.8651, 0.3343, 0.78], ["O", 0.7774, 0.8141, 0.6065], ["O", 0.842, 0.1852, 0.491], ["O", 0.3613, 0.9866, 0.8331], ["O", 0.125, 0.157, 0.9729], ["O", 0.3491, 0.1797, 0.9402], ["Sn", 0.2647, 0.7678, 0.9283], ["O", 0.3558, 0.7773, 0.6661], ["Sn", 0.0169, 0.9444, 0.55], ["O", 0.0517, 0.1352, 0.6328], ["O", 0.3441, 0.0665, 0.5519], ["O", 0.387, 0.1863, 0.7743], ["Sn", 0.3961, 0.358, 0.623], ["O", 0.7284, 0.2687, 0.8863], ["O", 0.9127, 0.1176, 0.8177], ["O", 0.6278, 0.1735, 0.5389], ["O", 0.4374, 0.755, 0.9479], ["O", 0.1502, 0.7384, 0.8708], ["O", 0.3084, 0.8255, 0.4819], ["O", 0.2768, 0.9546, 0.9344], ["O", 0.653, 0.07, 0.6702], ["O", 0.0009, 0.9507, 0.8876], ["Sn", 0.4046, 0.6055, 0.6777], ["O", 0.9573, 0.306, 0.5664], ["Sn", 0.9355, 0.7309, 0.6171], ["Sn", 0.2085, 0.2831, 0.9295], ["O", 0.1147, 0.4725, 0.8119], ["Sn", 0.4934, 0.0844, 0.8067], ["O", 0.544, 0.4285, 0.5957], ["O", 0.3327, 0.4764, 0.7686], ["O", 0.0584, 0.084, 0.7224], ["O", 0.2181, 0.5992, 0.9524], ["O", 0.2695, 0.9629, 0.7526], ["Sn", 0.1687, 0.5531, 0.7609], ["O", 0.8913, 0.8923, 0.9719], ["O", 0.4057, 0.8099, 0.586], ["O", 0.8451, 0.7468, 0.8842], ["Sn", 0.0609, 0.0976, 0.8506], ["O", 0.4842, 0.1666, 0.8646], ["Sn", 0.3573, 0.9047, 0.5322], ["Zr", 0.7462, 0.6937, 0.8304], ["O", 0.083, 0.1413, 0.4539], ["O", 0.8491, 0.6425, 0.6682], ["Zr", 0.7651, 0.6558, 0.932], ["O", 0.7814, 0.4784, 0.9465], ["O", 0.4403, 0.4344, 0.6844], ["O", 0.0868, 0.1128, 0.5458], ["O", 0.8976, 0.2797, 0.6977], ["O", 0.5313, 0.3885, 0.7896], ["O", 0.3172, 0.5305, 0.6249], ["O", 0.585, 0.6342, 0.8009], ["Sn", 0.6844, 0.0179, 0.5204], ["Sn", 0.5423, 0.8132, 0.8948], ["O", 0.5107, 0.9535, 0.5006], ["Sn", 0.0058, 0.2304, 0.5047], ["O", 0.7388, 0.8476, 0.4939], ["Sn", 0.7942, 0.7263, 0.5342], ["Sn", 0.877, 0.0183, 0.9232], ["O", 0.1894, 0.2841, 0.5016]]}, "structure_after_r2scan": {"lattice_angstrom": [[11.347, 0.0, 0.0], [0.0, 11.347, 0.0], [0.0, 0.0, 32.038]], "sites_fractional": [["Al", 0.0177, 0.9997, 0.4429], ["Ga", 0.205, 0.2431, 0.444], ["Al", 0.9889, 0.5375, 0.4602], ["Ga", 0.2239, 0.724, 0.4477], ["Al", 0.5103, 0.0091, 0.4486], ["Ga", 0.7537, 0.2, 0.4419], ["Al", 0.5523, 0.5249, 0.4522], ["Ga", 0.7134, 0.7619, 0.435], ["As", 0.1078, 0.3893, 0.4007], ["As", 0.3679, 0.1312, 0.4072], ["As", 0.1313, 0.8683, 0.3979], ["As", 0.3822, 0.6131, 0.4056], ["As", 0.6417, 0.3694, 0.4039], ["As", 0.8809, 0.103, 0.3925], ["As", 0.5964, 0.8841, 0.3929], ["As", 0.8703, 0.636, 0.4018], ["Al", 0.0007, 0.2515, 0.3552], ["Ga", 0.2528, 0.0016, 0.3567], ["Al", 0.9989, 0.7498, 0.3553], ["Ga", 0.2503, 0.4967, 0.3581], ["Al", 0.5008, 0.2537, 0.3591], ["Ga", 0.7429, 0.9938, 0.3521], ["Al", 0.486, 0.7378, 0.3546], ["Ga", 0.754, 0.5004, 0.3566], ["As", 0.1246, 0.125, 0.3099], ["As", 0.3754, 0.375, 0.3099], ["As", 0.1246, 0.625, 0.3099], ["As", 0.3754, 0.875, 0.3099], ["As", 0.6246, 0.125, 0.3099], ["As", 0.8754, 0.375, 0.3099], ["As", 0.6246, 0.625, 0.3099], ["As", 0.8754, 0.875, 0.3099], ["Al", 0.0, 0.0, 0.2656], ["Ga", 0.25, 0.25, 0.2656], ["Al", 0.0, 0.5, 0.2656], ["Ga", 0.25, 0.75, 0.2656], ["Al", 0.5, 0.0, 0.2656], ["Ga", 0.75, 0.25, 0.2656], ["Al", 0.5, 0.5, 0.2656], ["Ga", 0.75, 0.75, 0.2656], ["As", 0.1246, 0.375, 0.2214], ["As", 0.3754, 0.125, 0.2214], ["As", 0.1246, 0.875, 0.2214], ["As", 0.3754, 0.625, 0.2214], ["As", 0.6246, 0.375, 0.2214], ["As", 0.8754, 0.125, 0.2214], ["As", 0.6246, 0.875, 0.2214], ["As", 0.8754, 0.625, 0.2214], ["Al", 0.0, 0.25, 0.1771], ["Ga", 0.25, 0.0, 0.1771], ["Al", 0.0, 0.75, 0.1771], ["Ga", 0.25, 0.5, 0.1771], ["Al", 0.5, 0.25, 0.1771], ["Ga", 0.75, 0.0, 0.1771], ["Al", 0.5, 0.75, 0.1771], ["Ga", 0.75, 0.5, 0.1771], ["As", 0.1246, 0.125, 0.1328], ["As", 0.3754, 0.375, 0.1328], ["As", 0.1246, 0.625, 0.1328], ["As", 0.3754, 0.875, 0.1328], ["As", 0.6246, 0.125, 0.1328], ["As", 0.8754, 0.375, 0.1328], ["As", 0.6246, 0.625, 0.1328], ["As", 0.8754, 0.875, 0.1328], ["Al", 0.0072, 0.0027, 0.0883], ["Ga", 0.241, 0.2589, 0.0899], ["Al", 0.9945, 0.5073, 0.0868], ["Ga", 0.2671, 0.742, 0.086], ["Al", 0.5014, 0.999, 0.0884], ["Ga", 0.748, 0.2478, 0.0865], ["Al", 0.5031, 0.495, 0.0864], ["Ga", 0.7499, 0.7466, 0.0859], ["As", 0.116, 0.3803, 0.0443], ["As", 0.3484, 0.109, 0.0494], ["As", 0.194, 0.9419, 0.044], ["As", 0.3883, 0.6246, 0.0383], ["As", 0.5999, 0.347, 0.0421], ["As", 0.8855, 0.1242, 0.0455], ["As", 0.6148, 0.8682, 0.0423], ["As", 0.8736, 0.6264, 0.0377], ["Al", 0.9923, 0.2627, 0.9937], ["Ga", 0.1982, 0.0292, 0.976], ["Al", 0.9725, 0.7519, 0.9772], ["Ga", 0.2558, 0.4926, 0.9989], ["Al", 0.4086, 0.2315, 0.9813], ["Ga", 0.765, 0.9821, 0.0081], ["Al", 0.5348, 0.734, 0.9858], ["Ga", 0.7205, 0.4802, 0.0024], ["O", 0.3099, 0.3517, 0.9722], ["Sn", 0.3993, 0.3345, 0.7387], ["O", 0.911, 0.7724, 0.5521], ["Sn", 0.5217, 0.7811, 0.773], ["O", 0.3473, 0.7661, 0.8729], ["Zr", 0.5561, 0.3345, 0.5387], ["O", 0.7702, 0.1835, 0.6231], ["O", 0.1827, 0.4037, 0.8878], ["O", 0.6371, 0.6763, 0.5638], ["O", 0.6054, 0.9581, 0.5815], ["O", 0.5123, 0.4262, 0.4901], ["O", 0.3492, 0.768, 0.7759], ["O", 0.7194, 0.4277, 0.5504], ["Sn", 0.2129, 0.8003, 0.6196], ["O", 0.6927, 0.7867, 0.7462], ["Sn", 0.1293, 0.4907, 0.6102], ["O", 0.137, 0.8742, 0.6754], ["Sn", 0.6652, 0.6732, 0.6967], ["O", 0.1365, 0.7269, 0.7753], ["Sn", 0.7466, 0.0049, 0.8176], ["O", 0.7231, 0.5151, 0.7272], ["Sn", 0.8715, 0.4651, 0.6935], ["Sn", 0.9144, 0.1738, 0.7566], ["Sn", 0.6755, 0.9557, 0.7142], ["Sn", 0.7479, 0.0014, 0.6178], ["O", 0.1856, 0.1454, 0.8794], ["O", 0.9258, 0.4388, 0.8779], ["Sn", 0.6422, 0.2468, 0.6655], ["Sn", 0.2013, 0.1298, 0.7487], ["Sn", 0.0635, 0.5146, 0.9141], ["Sn", 0.9294, 0.2601, 0.6293], ["O", 0.1187, 0.7873, 0.9741], ["O", 0.828, 0.8521, 0.8133], ["O", 0.5596, 0.6301, 0.6418], ["O", 0.8474, 0.2785, 0.9765], ["O", 0.1737, 0.8673, 0.5633], ["O", 0.9826, 0.5053, 0.7401], ["Sn", 0.675, 0.3935, 0.7712], ["O", 0.987, 0.929, 0.4884], ["O", 0.6198, 0.6465, 0.8825], ["O", 0.5935, 0.2895, 0.7249], ["Sn", 0.2315, 0.803, 0.7246], ["Sn", 0.2345, 0.2027, 0.5563], ["O", 0.0421, 0.3717, 0.9522], ["O", 0.7449, 0.5025, 0.8158], ["O", 0.4915, 0.9722, 0.9102], ["O", 0.9944, 0.4229, 0.6465], ["O", 0.7332, 0.4049, 0.6503], ["O", 0.91, 0.6505, 0.8182], ["O", 0.205, 0.3173, 0.6085], ["Sn", 0.3364, 0.047, 0.8922], ["O", 0.7819, 0.046, 0.7525], ["O", 0.5292, 0.9573, 0.757], ["O", 0.5004, 0.6581, 0.7219], ["O", 0.0925, 0.9258, 0.8239], ["O", 0.3851, 0.2987, 0.5607], ["O", 0.2228, 0.6219, 0.7083], ["O", 0.7234, 0.0081, 0.8802], ["Sn", 0.6034, 0.1279, 0.9089], ["O", 0.9452, 0.6362, 0.9398], ["Zr", 0.677, 0.522, 0.6033], ["Sn", 0.9681, 0.7961, 0.8504], ["O", 0.6018, 0.835, 0.6731], ["O", 0.6306, 0.131, 0.8088], ["O", 0.8344, 0.9648, 0.6745], ["O", 0.5372, 0.2132, 0.9559], ["O", 0.0721, 0.507, 0.5544], ["O", 0.9611, 0.3931, 0.4861], ["O", 0.8727, 0.5878, 0.499], ["O", 0.937, 0.1649, 0.9006], ["O", 0.1133, 0.6219, 0.4639], ["Sn", 0.8338, 0.3234, 0.9177], ["Sn", 0.5689, 0.7973, 0.6079], ["Sn", 0.9037, 0.4603, 0.5427], ["O", 0.8266, 0.0115, 0.5595], ["Sn", 0.9225, 0.4723, 0.8137], ["O", 0.9895, 0.8941, 0.6143], ["O", 0.6437, 0.6437, 0.4689], ["O", 0.5901, 0.844, 0.832], ["O", 0.633, 0.7963, 0.9439], ["Sn", 0.0068, 0.9925, 0.6687], ["O", 0.4806, 0.2328, 0.644], ["O", 0.0853, 0.6675, 0.6249], ["O", 0.2496, 0.265, 0.7132], ["O", 0.6426, 0.0861, 0.4589], ["O", 0.8514, 0.5702, 0.5902], ["O", 0.0845, 0.1829, 0.7924], ["O", 0.7244, 0.0613, 0.9581], ["Sn", 0.4214, 0.5137, 0.8248], ["Zr", 0.237, 0.8207, 0.8241], ["O", 0.6327, 0.6134, 0.9844], ["O", 0.8417, 0.3252, 0.781], ["O", 0.7549, 0.8155, 0.6158], ["O", 0.8341, 0.1748, 0.4916], ["O", 0.3399, 0.9739, 0.8323], ["O", 0.0969, 0.1591, 0.9698], ["O", 0.3125, 0.1416, 0.9471], ["Sn", 0.2402, 0.7518, 0.9306], ["O", 0.3356, 0.7757, 0.6675], ["Sn", 0.9979, 0.9357, 0.5491], ["O", 0.0396, 0.1305, 0.6343], ["O", 0.3293, 0.0609, 0.557], ["O", 0.366, 0.1811, 0.7739], ["Sn", 0.3824, 0.3603, 0.6218], ["O", 0.7004, 0.2604, 0.8871], ["O", 0.8915, 0.1059, 0.817], ["O", 0.6172, 0.177, 0.5384], ["O", 0.4143, 0.7478, 0.9488], ["O", 0.1244, 0.7253, 0.8731], ["O", 0.3037, 0.8223, 0.4828], ["O", 0.2365, 0.9351, 0.9272], ["O", 0.6318, 0.0678, 0.6693], ["O", 0.98, 0.9424, 0.888], ["Sn", 0.3852, 0.6041, 0.6774], ["O", 0.943, 0.2997, 0.5672], ["Sn", 0.9099, 0.7262, 0.6141], ["Sn", 0.1854, 0.2748, 0.929], ["O", 0.0947, 0.4735, 0.8123], ["Sn", 0.4692, 0.0767, 0.8062], ["O", 0.531, 0.4301, 0.595], ["O", 0.3128, 0.4732, 0.7689], ["O", 0.0359, 0.0799, 0.7227], ["O", 0.2055, 0.5786, 0.9478], ["O", 0.249, 0.9623, 0.7502], ["Sn", 0.1486, 0.5482, 0.7603], ["O", 0.8779, 0.8821, 0.9715], ["O", 0.3962, 0.8082, 0.5861], ["O", 0.8191, 0.744, 0.883], ["Sn", 0.0396, 0.0894, 0.8502], ["O", 0.4573, 0.1565, 0.8655], ["Sn", 0.347, 0.9035, 0.5334], ["Zr", 0.7241, 0.6894, 0.8294], ["O", 0.0775, 0.1386, 0.4544], ["O", 0.8263, 0.6358, 0.6683], ["Zr", 0.742, 0.6492, 0.9311], ["O", 0.7564, 0.4732, 0.9429], ["O", 0.4172, 0.4319, 0.6844], ["O", 0.0739, 0.1061, 0.5467], ["O", 0.877, 0.276, 0.6985], ["O", 0.5094, 0.3834, 0.7901], ["O", 0.301, 0.5316, 0.6238], ["O", 0.5605, 0.6291, 0.8013], ["Sn", 0.6763, 0.0222, 0.5198], ["Sn", 0.5181, 0.801, 0.8948], ["O", 0.4994, 0.9582, 0.5009], ["Sn", 0.9974, 0.2228, 0.5055], ["O", 0.7313, 0.8568, 0.4893], ["Sn", 0.7637, 0.7102, 0.5211], ["Sn", 0.8568, 0.0102, 0.9231], ["O", 0.1809, 0.279, 0.5032]]}, "definitions": "The barrier for holes is the channel's valence edge less the insulator's, and that for electrons is the insulator's conduction edge less the channel's. By our own rule, the glass's valence edge passes over one filled level for every 20 anions, which in oxides usually puts it 0.2 to 0.7 eV under the highest, and with nitrogen can put it further. Its conduction edge passes over up to as many empty levels that are spread over fewer than ten atoms.", "notes_on_the_results": {"why_null": "Most of this design's stacks have no gap, so charge can cross their interfaces and pin the line-up. The mean barriers are left null, as are those of each stack with no gap."}, "run_times": ["r²SCAN and HSE06 on the channel's crystal in our DFT code (8 atoms): 41 s on 16 vCPUs (AMD EPYC).", "melt, quench and vibrations of the glass with PET-MAD, 6 runs (111 atoms): 1,731 to 2,697 s each on 4 vCPUs (AMD EPYC).", "r²SCAN relaxation of the glass in our DFT code, 6 runs (111 atoms): 116 to 517 s each on 16 vCPUs (AMD EPYC, Intel Xeon).", "levels of the glass in our DFT code, once with HSE06 and twice with dielectric-dependent PBE0, 6 runs (111 atoms): 345 to 764 s each on 16 vCPUs (AMD EPYC, Intel Xeon).", "melt and quench of the insulator on the channel with PET-MAD, 10 runs (238 atoms): 561 to 1,138 s each on 16 vCPUs (AMD EPYC, Intel Xeon).", "r²SCAN relaxation of the stack in our DFT code, 10 runs (238 atoms): 282 to 430 s each on 16 vCPUs (AMD EPYC, Intel Xeon)."]}